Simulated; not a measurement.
{"series": "one dangling bond's passivants (at H108, a dangling bond on Si, backed by three Si) in a stack of Al₂O₃ on Si(001), by the passivant", "what_changes": "the passivant", "about": "These values are gathered from the members' own records, and the series may have further members that aren't given here. A pair of members is compared in the methods that have both. The methods disagree on it if two put it in opposite orders, each by more than any stated margin, and it's otherwise too close to tell if one is within that margin. Signs are counted likewise. A percentage is null where the mean size is within the margin. Agreement between methods doesn't show that they're right.", "quantities": [{"quantity": "the energy that passivation takes up, in eV, with atoms exchanged with their elements and the Fermi level at mid-gap in Si", "methods_and_checks": ["Plane-wave PAW DFT, with waves that fade out about a cutoff of 510 eV and end at 561, the one k-point (¼, ¼, ¼) and 0.01 eV of Gaussian smearing. The meta-GGA r²SCAN and the screened hybrid HSE06 each relaxed all the atoms, at a fixed lattice. The learned potential PET-MAD proposed the forms. Each defect is in its lowest held charge, and a group such as OH is whole unless a note says otherwise. A layer's band edges are calculated apart, in the same functional on a k-mesh, and lined up by the potential at its inner atoms. They are the bulk material's, and lack a thin layer's confinement, though a monolayer's are those of the lone sheet. A crystal's have r²SCAN's shift from spin–orbit coupling, which nothing else has, and a glass's lie in the tails of its bands. Against 10 measured activation energies of H₂'s reaction with dangling bonds and of the H's loss, with zero-point terms, HSE06 was 0.35 eV off on average (16% of their size). That missed our marks, but beat predicting no change between like cases. The others' mean misses were: HISS 0.36 eV (17%), r²SCAN 0.39 eV (18%). At the Si and Ge of a channel, its barriers counted from H₂ in the gas were on average 0.33 eV too low (21%), and its energies to free an H atom 0.48 eV too high (18%). Some of the measured barriers count from H₂ dissolved in the oxide, which could move that first error by 0.1 eV (6%) either way. Those are all in Si, SiGe, SiC or SiO₂, and no other material's, passivant's or step's energy was checked. r²SCAN's anharmonic X–H stretches were on average 2.6% from 12 measured ones, some of them on free surfaces. That failed our check, as it did no better between like cases than predicting no change. Against 10 measured levels of dangling bonds at Si and SiC under SiO₂, HSE06 was 0.58 eV off on average (28% of the gap). That failed our check, as it did no better between like cases than predicting no change. On Si its +1/0 levels were on average 0.31 eV too low (28%), and its 0/−1 levels 0.13 eV too high (12%). On SiC those of a C adatom over a second-layer C, which may not be the measured centre, were 2.01 eV too high (62%). Against 46 measured levels of main-group defects in bulk crystals, placed in the middle of such stacks' channels, HSE06 gave a value for 43, and was 0.13 eV off on average (7% of the gap). That missed our marks, but beat predicting no change between like cases. Against 24 measured levels of transition metals placed likewise, HSE06 was 0.18 eV off on average (13% of the gap). That passed our check. Against 9 measured levels in insulators, which are less surely assigned, HSE06 gave a value for 7, and was 0.54 eV off on average (8% of the insulator's calculated gap), mostly too low. That missed our marks, but beat predicting no change between like cases. Against 36 measured valence offsets at insulators, HSE06 was 0.73 eV off on average (36% of their size), mostly too low. That missed our marks, but beat predicting no change between like cases. HSE06's isotropic hyperfine couplings were a median of 22% from 9 measured ones. That missed our marks, but beat predicting no change between like cases. For Al₂O₃ on Si(001), the HSE06 barrier for holes from Si into amorphous Al₂O₃, as a mean over its interfaces, is 0.44 eV (14%) under the median of 4 laboratories' measurements, which span 0.8 eV. For Al₂O₃ on Si(001), the HSE06 barrier for electrons from the valence edge of Si into amorphous Al₂O₃, as a mean over its interfaces, is 0.74 eV (22%) under the median of 2 laboratories' measurements. On Al₂O₃ on Si(001): The disorder of so small a cell leaves a built-in field of about 0.7 V/nm in the film, in HSE06, which shifts its levels with depth."], "members": [{"member": "B in place of the Si", "HSE06": 0.32, "HISS": 0.37, "r²SCAN": 0.31}, {"member": "Cl", "note": "The stack was built round an H atom at this site, so a larger passivant may have less room than one that was there as the insulator grew. In HSE06 the passivant isn't only a cap, as it also bonds to other atoms: in charge 0, Al127. Such a charge's energies aren't those of one bond. In HSE06's charge −2 the passivant has left the defect's own atoms, and bonds to Si104. With the passivant: In HSE06's charge −2 every held start rebonded, so that the defect left the site at which it was made, or spread into the glass. A level to a charge that stayed includes that rearrangement, which needn't be undone when the carrier returns.", "HSE06": -1.22, "HISS": -1.34, "r²SCAN": -1.33}, {"member": "F", "note": "The stack was built round an H atom at this site, so a larger passivant may have less room than one that was there as the insulator grew. In HSE06 the passivant isn't only a cap, as it also bonds to other atoms: in charge 0, Al127. Such a charge's energies aren't those of one bond.", "HSE06": -4.48, "HISS": -4.76, "r²SCAN": -4.55}, {"member": "H", "HSE06": -0.89, "HISS": -0.98, "r²SCAN": -0.82}, {"member": "N in place of the Si", "note": "With the passivant: In HSE06's charge −1 and −2 every held start rebonded, so that the defect left the site at which it was made, or spread into the glass. A level to a charge that stayed includes that rearrangement, which needn't be undone when the carrier returns.", "HSE06": -1.38, "HISS": -1.39, "r²SCAN": -1.48}, {"member": "NH₂", "note": "The stack was built round an H atom at this site, so a larger passivant may have less room than one that was there as the insulator grew. In HSE06 the passivant isn't only a cap, as it also bonds to other atoms: in charge 0, Al127. Such a charge's energies aren't those of one bond.", "HSE06": -2.21, "HISS": -2.45, "r²SCAN": -2.2}, {"member": "O", "note": "At mid-gap HSE06 has the charge 0 when bare, and −1 with the passivant. The stack was built round an H atom at this site, so a larger passivant may have less room than one that was there as the insulator grew. In HSE06 the passivant isn't only a cap, as it also bonds to other atoms: in charge −1, Al127. Such a charge's energies aren't those of one bond.", "HSE06": -3.65, "HISS": -3.85, "r²SCAN": -3.84}, {"member": "OH", "note": "The stack was built round an H atom at this site, so a larger passivant may have less room than one that was there as the insulator grew. In HSE06 the passivant isn't only a cap, as it also bonds to other atoms: in charge 0, Al127. Such a charge's energies aren't those of one bond.", "HSE06": -4.13, "HISS": -4.41, "r²SCAN": -4.16}, {"member": "P in place of the Si", "HSE06": -1.6, "HISS": -1.66, "r²SCAN": -1.54}, {"member": "SH", "note": "The stack was built round an H atom at this site, so a larger passivant may have less room than one that was there as the insulator grew. In HSE06 the passivant isn't only a cap, as it also bonds to other atoms: in charge 0, Al127. Such a charge's energies aren't those of one bond.", "HSE06": -0.35, "HISS": -0.47, "r²SCAN": -0.33}, {"member": "Sb in place of the Si", "HSE06": -0.64, "HISS": -0.73, "r²SCAN": -0.59}], "agreement": {"margin": 0.05, "all methods": {"on_each_member's_sign": {"agree": 11, "disagree": 0}, "on_each_pair's_order": {"agree": 54, "disagree": 0, "too_close_to_tell": 1}}, "HISS against HSE06": {"on_each_member's_sign": {"agree": 11, "disagree": 0}, "on_each_pair's_order": {"agree": 54, "disagree": 0, "too_close_to_tell": 1}, "mean_difference": -0.131, "mean_absolute_difference_as_percent_of_the_mean_size": 7.4, "mean_absolute_difference_in_changes_between_members_as_percent_of_their_mean_size": 6.9}, "r²SCAN against HSE06": {"on_each_member's_sign": {"agree": 11, "disagree": 0}, "on_each_pair's_order": {"agree": 55, "disagree": 0}, "mean_difference": -0.0273, "mean_absolute_difference_as_percent_of_the_mean_size": 3.4, "mean_absolute_difference_in_changes_between_members_as_percent_of_their_mean_size": 5.2}}}, {"quantity": "the level 0/−1 with the passivant, in eV over the valence edge of Si", "methods_and_checks": ["Plane-wave PAW DFT, with waves that fade out about a cutoff of 510 eV and end at 561, the one k-point (¼, ¼, ¼) and 0.01 eV of Gaussian smearing. The meta-GGA r²SCAN and the screened hybrid HSE06 each relaxed all the atoms, at a fixed lattice. The learned potential PET-MAD proposed the forms. Each defect is in its lowest held charge, and a group such as OH is whole unless a note says otherwise. A layer's band edges are calculated apart, in the same functional on a k-mesh, and lined up by the potential at its inner atoms. They are the bulk material's, and lack a thin layer's confinement, though a monolayer's are those of the lone sheet. A crystal's have r²SCAN's shift from spin–orbit coupling, which nothing else has, and a glass's lie in the tails of its bands. Against 10 measured activation energies of H₂'s reaction with dangling bonds and of the H's loss, with zero-point terms, HSE06 was 0.35 eV off on average (16% of their size). That missed our marks, but beat predicting no change between like cases. The others' mean misses were: HISS 0.36 eV (17%), r²SCAN 0.39 eV (18%). At the Si and Ge of a channel, its barriers counted from H₂ in the gas were on average 0.33 eV too low (21%), and its energies to free an H atom 0.48 eV too high (18%). Some of the measured barriers count from H₂ dissolved in the oxide, which could move that first error by 0.1 eV (6%) either way. Those are all in Si, SiGe, SiC or SiO₂, and no other material's, passivant's or step's energy was checked. r²SCAN's anharmonic X–H stretches were on average 2.6% from 12 measured ones, some of them on free surfaces. That failed our check, as it did no better between like cases than predicting no change. Against 10 measured levels of dangling bonds at Si and SiC under SiO₂, HSE06 was 0.58 eV off on average (28% of the gap). That failed our check, as it did no better between like cases than predicting no change. On Si its +1/0 levels were on average 0.31 eV too low (28%), and its 0/−1 levels 0.13 eV too high (12%). On SiC those of a C adatom over a second-layer C, which may not be the measured centre, were 2.01 eV too high (62%). Against 46 measured levels of main-group defects in bulk crystals, placed in the middle of such stacks' channels, HSE06 gave a value for 43, and was 0.13 eV off on average (7% of the gap). That missed our marks, but beat predicting no change between like cases. Against 24 measured levels of transition metals placed likewise, HSE06 was 0.18 eV off on average (13% of the gap). That passed our check. Against 9 measured levels in insulators, which are less surely assigned, HSE06 gave a value for 7, and was 0.54 eV off on average (8% of the insulator's calculated gap), mostly too low. That missed our marks, but beat predicting no change between like cases. Against 36 measured valence offsets at insulators, HSE06 was 0.73 eV off on average (36% of their size), mostly too low. That missed our marks, but beat predicting no change between like cases. HSE06's isotropic hyperfine couplings were a median of 22% from 9 measured ones. That missed our marks, but beat predicting no change between like cases. For Al₂O₃ on Si(001), the HSE06 barrier for holes from Si into amorphous Al₂O₃, as a mean over its interfaces, is 0.44 eV (14%) under the median of 4 laboratories' measurements, which span 0.8 eV. For Al₂O₃ on Si(001), the HSE06 barrier for electrons from the valence edge of Si into amorphous Al₂O₃, as a mean over its interfaces, is 0.74 eV (22%) under the median of 2 laboratories' measurements. On Al₂O₃ on Si(001): The disorder of so small a cell leaves a built-in field of about 0.7 V/nm in the film, in HSE06, which shifts its levels with depth."], "members": [{"member": "B in place of the Si", "HSE06": 0.84, "HISS": 1.11, "TASK": 0.7, "r²SCAN": 0.53}, {"member": "Cl", "note": "In HSE06 these two charges are never the lowest together. The stack was built round an H atom at this site, so a larger passivant may have less room than one that was there as the insulator grew. In HSE06 the passivant isn't only a cap, as it also bonds to other atoms: in charge 0, Al127. Such a charge's energies aren't those of one bond. In HSE06's charge −2 the passivant has left the defect's own atoms, and bonds to Si104. With the passivant: In HSE06's charge −2 every held start rebonded, so that the defect left the site at which it was made, or spread into the glass. A level to a charge that stayed includes that rearrangement, which needn't be undone when the carrier returns.", "HSE06": 1.48, "HISS": 1.89, "TASK": 1.02, "r²SCAN": 1.02}, {"member": "N in place of the Si", "note": "In HSE06 these two charges are never the lowest together. With the passivant: In HSE06's charge −1 and −2 every held start rebonded, so that the defect left the site at which it was made, or spread into the glass. A level to a charge that stayed includes that rearrangement, which needn't be undone when the carrier returns.", "HSE06": 1.77, "HISS": 1.97, "TASK": 1.56, "r²SCAN": 1.38}], "agreement": {"margin": 0.05, "HISS against HSE06": {"on_each_member's_sign": {"agree": 3, "disagree": 0}, "on_each_pair's_order": {"agree": 3, "disagree": 0}, "mean_difference": 0.293, "mean_absolute_difference_as_percent_of_the_mean_size": 21.5, "mean_absolute_difference_in_changes_between_members_as_percent_of_their_mean_size": 22.6}, "TASK against HSE06": {"on_each_member's_sign": {"agree": 3, "disagree": 0}, "on_each_pair's_order": {"agree": 3, "disagree": 0}, "mean_difference": -0.27, "mean_absolute_difference_as_percent_of_the_mean_size": 19.8, "mean_absolute_difference_in_changes_between_members_as_percent_of_their_mean_size": 34.4}, "r²SCAN against HSE06": {"on_each_member's_sign": {"agree": 3, "disagree": 0}, "on_each_pair's_order": {"agree": 3, "disagree": 0}, "mean_difference": -0.387, "mean_absolute_difference_as_percent_of_the_mean_size": 28.4, "mean_absolute_difference_in_changes_between_members_as_percent_of_their_mean_size": 16.1}}}, {"quantity": "the level −1/−2 with the passivant, in eV over the valence edge of Si", "methods_and_checks": ["Plane-wave PAW DFT, with waves that fade out about a cutoff of 510 eV and end at 561, the one k-point (¼, ¼, ¼) and 0.01 eV of Gaussian smearing. The meta-GGA r²SCAN and the screened hybrid HSE06 each relaxed all the atoms, at a fixed lattice. The learned potential PET-MAD proposed the forms. Each defect is in its lowest held charge, and a group such as OH is whole unless a note says otherwise. A layer's band edges are calculated apart, in the same functional on a k-mesh, and lined up by the potential at its inner atoms. They are the bulk material's, and lack a thin layer's confinement, though a monolayer's are those of the lone sheet. A crystal's have r²SCAN's shift from spin–orbit coupling, which nothing else has, and a glass's lie in the tails of its bands. Against 10 measured activation energies of H₂'s reaction with dangling bonds and of the H's loss, with zero-point terms, HSE06 was 0.35 eV off on average (16% of their size). That missed our marks, but beat predicting no change between like cases. The others' mean misses were: HISS 0.36 eV (17%), r²SCAN 0.39 eV (18%). At the Si and Ge of a channel, its barriers counted from H₂ in the gas were on average 0.33 eV too low (21%), and its energies to free an H atom 0.48 eV too high (18%). Some of the measured barriers count from H₂ dissolved in the oxide, which could move that first error by 0.1 eV (6%) either way. Those are all in Si, SiGe, SiC or SiO₂, and no other material's, passivant's or step's energy was checked. r²SCAN's anharmonic X–H stretches were on average 2.6% from 12 measured ones, some of them on free surfaces. That failed our check, as it did no better between like cases than predicting no change. Against 10 measured levels of dangling bonds at Si and SiC under SiO₂, HSE06 was 0.58 eV off on average (28% of the gap). That failed our check, as it did no better between like cases than predicting no change. On Si its +1/0 levels were on average 0.31 eV too low (28%), and its 0/−1 levels 0.13 eV too high (12%). On SiC those of a C adatom over a second-layer C, which may not be the measured centre, were 2.01 eV too high (62%). Against 46 measured levels of main-group defects in bulk crystals, placed in the middle of such stacks' channels, HSE06 gave a value for 43, and was 0.13 eV off on average (7% of the gap). That missed our marks, but beat predicting no change between like cases. Against 24 measured levels of transition metals placed likewise, HSE06 was 0.18 eV off on average (13% of the gap). That passed our check. Against 9 measured levels in insulators, which are less surely assigned, HSE06 gave a value for 7, and was 0.54 eV off on average (8% of the insulator's calculated gap), mostly too low. That missed our marks, but beat predicting no change between like cases. Against 36 measured valence offsets at insulators, HSE06 was 0.73 eV off on average (36% of their size), mostly too low. That missed our marks, but beat predicting no change between like cases. HSE06's isotropic hyperfine couplings were a median of 22% from 9 measured ones. That missed our marks, but beat predicting no change between like cases. For Al₂O₃ on Si(001), the HSE06 barrier for holes from Si into amorphous Al₂O₃, as a mean over its interfaces, is 0.44 eV (14%) under the median of 4 laboratories' measurements, which span 0.8 eV. For Al₂O₃ on Si(001), the HSE06 barrier for electrons from the valence edge of Si into amorphous Al₂O₃, as a mean over its interfaces, is 0.74 eV (22%) under the median of 2 laboratories' measurements. On Al₂O₃ on Si(001): The disorder of so small a cell leaves a built-in field of about 0.7 V/nm in the film, in HSE06, which shifts its levels with depth."], "members": [{"member": "B in place of the Si", "HSE06": 1.48, "HISS": 1.9, "TASK": 1.37, "r²SCAN": 1.22}, {"member": "Cl", "note": "In HSE06 these two charges are never the lowest together. The stack was built round an H atom at this site, so a larger passivant may have less room than one that was there as the insulator grew. In HSE06 the passivant isn't only a cap, as it also bonds to other atoms: in charge 0, Al127. Such a charge's energies aren't those of one bond. In HSE06's charge −2 the passivant has left the defect's own atoms, and bonds to Si104. With the passivant: In HSE06's charge −2 every held start rebonded, so that the defect left the site at which it was made, or spread into the glass. A level to a charge that stayed includes that rearrangement, which needn't be undone when the carrier returns.", "HSE06": 1.24, "HISS": 1.56, "TASK": 1.14, "r²SCAN": 1.02}, {"member": "N in place of the Si", "note": "In HSE06 these two charges are never the lowest together. With the passivant: In HSE06's charge −1 and −2 every held start rebonded, so that the defect left the site at which it was made, or spread into the glass. A level to a charge that stayed includes that rearrangement, which needn't be undone when the carrier returns.", "HSE06": 1.23, "HISS": 1.58, "TASK": 1.14, "r²SCAN": 0.95}], "agreement": {"margin": 0.05, "HISS against HSE06": {"on_each_member's_sign": {"agree": 3, "disagree": 0}, "on_each_pair's_order": {"agree": 2, "disagree": 0, "too_close_to_tell": 1}, "mean_difference": 0.363, "mean_absolute_difference_as_percent_of_the_mean_size": 27.6, "mean_absolute_difference_in_changes_between_members_as_percent_of_their_mean_size": 40.0}, "TASK against HSE06": {"on_each_member's_sign": {"agree": 3, "disagree": 0}, "on_each_pair's_order": {"agree": 2, "disagree": 0, "too_close_to_tell": 1}, "mean_difference": -0.1, "mean_absolute_difference_as_percent_of_the_mean_size": 7.6, "mean_absolute_difference_in_changes_between_members_as_percent_of_their_mean_size": 8.0}, "r²SCAN against HSE06": {"on_each_member's_sign": {"agree": 3, "disagree": 0}, "on_each_pair's_order": {"agree": 2, "disagree": 0, "too_close_to_tell": 1}, "mean_difference": -0.253, "mean_absolute_difference_as_percent_of_the_mean_size": 19.2, "mean_absolute_difference_in_changes_between_members_as_percent_of_their_mean_size": 24.0}}}, {"quantity": "the binding energy against the free atoms or radicals, in eV, with the Fermi level at mid-gap in Si", "methods_and_checks": ["Plane-wave PAW DFT, with waves that fade out about a cutoff of 510 eV and end at 561, the one k-point (¼, ¼, ¼) and 0.01 eV of Gaussian smearing. The meta-GGA r²SCAN and the screened hybrid HSE06 each relaxed all the atoms, at a fixed lattice. The learned potential PET-MAD proposed the forms. Each defect is in its lowest held charge, and a group such as OH is whole unless a note says otherwise. A layer's band edges are calculated apart, in the same functional on a k-mesh, and lined up by the potential at its inner atoms. They are the bulk material's, and lack a thin layer's confinement, though a monolayer's are those of the lone sheet. A crystal's have r²SCAN's shift from spin–orbit coupling, which nothing else has, and a glass's lie in the tails of its bands. Against 10 measured activation energies of H₂'s reaction with dangling bonds and of the H's loss, with zero-point terms, HSE06 was 0.35 eV off on average (16% of their size). That missed our marks, but beat predicting no change between like cases. The others' mean misses were: HISS 0.36 eV (17%), r²SCAN 0.39 eV (18%). At the Si and Ge of a channel, its barriers counted from H₂ in the gas were on average 0.33 eV too low (21%), and its energies to free an H atom 0.48 eV too high (18%). Some of the measured barriers count from H₂ dissolved in the oxide, which could move that first error by 0.1 eV (6%) either way. Those are all in Si, SiGe, SiC or SiO₂, and no other material's, passivant's or step's energy was checked. r²SCAN's anharmonic X–H stretches were on average 2.6% from 12 measured ones, some of them on free surfaces. That failed our check, as it did no better between like cases than predicting no change. Against 10 measured levels of dangling bonds at Si and SiC under SiO₂, HSE06 was 0.58 eV off on average (28% of the gap). That failed our check, as it did no better between like cases than predicting no change. On Si its +1/0 levels were on average 0.31 eV too low (28%), and its 0/−1 levels 0.13 eV too high (12%). On SiC those of a C adatom over a second-layer C, which may not be the measured centre, were 2.01 eV too high (62%). Against 46 measured levels of main-group defects in bulk crystals, placed in the middle of such stacks' channels, HSE06 gave a value for 43, and was 0.13 eV off on average (7% of the gap). That missed our marks, but beat predicting no change between like cases. Against 24 measured levels of transition metals placed likewise, HSE06 was 0.18 eV off on average (13% of the gap). That passed our check. Against 9 measured levels in insulators, which are less surely assigned, HSE06 gave a value for 7, and was 0.54 eV off on average (8% of the insulator's calculated gap), mostly too low. That missed our marks, but beat predicting no change between like cases. Against 36 measured valence offsets at insulators, HSE06 was 0.73 eV off on average (36% of their size), mostly too low. That missed our marks, but beat predicting no change between like cases. HSE06's isotropic hyperfine couplings were a median of 22% from 9 measured ones. That missed our marks, but beat predicting no change between like cases. For Al₂O₃ on Si(001), the HSE06 barrier for holes from Si into amorphous Al₂O₃, as a mean over its interfaces, is 0.44 eV (14%) under the median of 4 laboratories' measurements, which span 0.8 eV. For Al₂O₃ on Si(001), the HSE06 barrier for electrons from the valence edge of Si into amorphous Al₂O₃, as a mean over its interfaces, is 0.74 eV (22%) under the median of 2 laboratories' measurements. On Al₂O₃ on Si(001): The disorder of so small a cell leaves a built-in field of about 0.7 V/nm in the film, in HSE06, which shifts its levels with depth."], "members": [{"member": "Cl", "note": "The stack was built round an H atom at this site, so a larger passivant may have less room than one that was there as the insulator grew. In HSE06 the passivant isn't only a cap, as it also bonds to other atoms: in charge 0, Al127. Such a charge's energies aren't those of one bond. In HSE06's charge −2 the passivant has left the defect's own atoms, and bonds to Si104. With the passivant: In HSE06's charge −2 every held start rebonded, so that the defect left the site at which it was made, or spread into the glass. A level to a charge that stayed includes that rearrangement, which needn't be undone when the carrier returns.", "HSE06": 2.53, "HISS": 2.55, "r²SCAN": 2.63}, {"member": "F", "note": "The stack was built round an H atom at this site, so a larger passivant may have less room than one that was there as the insulator grew. In HSE06 the passivant isn't only a cap, as it also bonds to other atoms: in charge 0, Al127. Such a charge's energies aren't those of one bond.", "HSE06": 5.25, "HISS": 5.41, "r²SCAN": 5.41}, {"member": "H", "HSE06": 3.15, "HISS": 3.24, "r²SCAN": 3.16}, {"member": "NH₂", "note": "The stack was built round an H atom at this site, so a larger passivant may have less room than one that was there as the insulator grew. In HSE06 the passivant isn't only a cap, as it also bonds to other atoms: in charge 0, Al127. Such a charge's energies aren't those of one bond.", "HSE06": 3.69, "HISS": 3.8, "r²SCAN": 3.69}, {"member": "O", "note": "At mid-gap HSE06 has the charge 0 when bare, and −1 with the passivant. The stack was built round an H atom at this site, so a larger passivant may have less room than one that was there as the insulator grew. In HSE06 the passivant isn't only a cap, as it also bonds to other atoms: in charge −1, Al127. Such a charge's energies aren't those of one bond.", "HSE06": 6.36, "HISS": 6.38, "r²SCAN": 6.67}, {"member": "OH", "note": "The stack was built round an H atom at this site, so a larger passivant may have less room than one that was there as the insulator grew. In HSE06 the passivant isn't only a cap, as it also bonds to other atoms: in charge 0, Al127. Such a charge's energies aren't those of one bond.", "HSE06": 4.52, "HISS": 4.64, "r²SCAN": 4.61}, {"member": "SH", "note": "The stack was built round an H atom at this site, so a larger passivant may have less room than one that was there as the insulator grew. In HSE06 the passivant isn't only a cap, as it also bonds to other atoms: in charge 0, Al127. Such a charge's energies aren't those of one bond.", "HSE06": 1.7, "HISS": 1.7, "r²SCAN": 1.77}], "agreement": {"margin": 0.05, "all methods": {"on_each_member's_sign": {"agree": 7, "disagree": 0}, "on_each_pair's_order": {"agree": 21, "disagree": 0}}, "HISS against HSE06": {"on_each_member's_sign": {"agree": 7, "disagree": 0}, "on_each_pair's_order": {"agree": 21, "disagree": 0}, "mean_difference": 0.0743, "mean_absolute_difference_as_percent_of_the_mean_size": 1.9, "mean_absolute_difference_in_changes_between_members_as_percent_of_their_mean_size": 3.7}, "r²SCAN against HSE06": {"on_each_member's_sign": {"agree": 7, "disagree": 0}, "on_each_pair's_order": {"agree": 21, "disagree": 0}, "mean_difference": 0.106, "mean_absolute_difference_as_percent_of_the_mean_size": 2.7, "mean_absolute_difference_in_changes_between_members_as_percent_of_their_mean_size": 6.1}}}, {"quantity": "the level 0/−2 with the passivant, in eV over the valence edge of Si", "methods_and_checks": ["Plane-wave PAW DFT, with waves that fade out about a cutoff of 510 eV and end at 561, the one k-point (¼, ¼, ¼) and 0.01 eV of Gaussian smearing. The meta-GGA r²SCAN and the screened hybrid HSE06 each relaxed all the atoms, at a fixed lattice. The learned potential PET-MAD proposed the forms. Each defect is in its lowest held charge, and a group such as OH is whole unless a note says otherwise. A layer's band edges are calculated apart, in the same functional on a k-mesh, and lined up by the potential at its inner atoms. They are the bulk material's, and lack a thin layer's confinement, though a monolayer's are those of the lone sheet. A crystal's have r²SCAN's shift from spin–orbit coupling, which nothing else has, and a glass's lie in the tails of its bands. Against 10 measured activation energies of H₂'s reaction with dangling bonds and of the H's loss, with zero-point terms, HSE06 was 0.35 eV off on average (16% of their size). That missed our marks, but beat predicting no change between like cases. The others' mean misses were: HISS 0.36 eV (17%), r²SCAN 0.39 eV (18%). At the Si and Ge of a channel, its barriers counted from H₂ in the gas were on average 0.33 eV too low (21%), and its energies to free an H atom 0.48 eV too high (18%). Some of the measured barriers count from H₂ dissolved in the oxide, which could move that first error by 0.1 eV (6%) either way. Those are all in Si, SiGe, SiC or SiO₂, and no other material's, passivant's or step's energy was checked. r²SCAN's anharmonic X–H stretches were on average 2.6% from 12 measured ones, some of them on free surfaces. That failed our check, as it did no better between like cases than predicting no change. Against 10 measured levels of dangling bonds at Si and SiC under SiO₂, HSE06 was 0.58 eV off on average (28% of the gap). That failed our check, as it did no better between like cases than predicting no change. On Si its +1/0 levels were on average 0.31 eV too low (28%), and its 0/−1 levels 0.13 eV too high (12%). On SiC those of a C adatom over a second-layer C, which may not be the measured centre, were 2.01 eV too high (62%). Against 46 measured levels of main-group defects in bulk crystals, placed in the middle of such stacks' channels, HSE06 gave a value for 43, and was 0.13 eV off on average (7% of the gap). That missed our marks, but beat predicting no change between like cases. Against 24 measured levels of transition metals placed likewise, HSE06 was 0.18 eV off on average (13% of the gap). That passed our check. Against 9 measured levels in insulators, which are less surely assigned, HSE06 gave a value for 7, and was 0.54 eV off on average (8% of the insulator's calculated gap), mostly too low. That missed our marks, but beat predicting no change between like cases. Against 36 measured valence offsets at insulators, HSE06 was 0.73 eV off on average (36% of their size), mostly too low. That missed our marks, but beat predicting no change between like cases. HSE06's isotropic hyperfine couplings were a median of 22% from 9 measured ones. That missed our marks, but beat predicting no change between like cases. For Al₂O₃ on Si(001), the HSE06 barrier for holes from Si into amorphous Al₂O₃, as a mean over its interfaces, is 0.44 eV (14%) under the median of 4 laboratories' measurements, which span 0.8 eV. For Al₂O₃ on Si(001), the HSE06 barrier for electrons from the valence edge of Si into amorphous Al₂O₃, as a mean over its interfaces, is 0.74 eV (22%) under the median of 2 laboratories' measurements. On Al₂O₃ on Si(001): The disorder of so small a cell leaves a built-in field of about 0.7 V/nm in the film, in HSE06, which shifts its levels with depth."], "members": [{"member": "Cl", "note": "The stack was built round an H atom at this site, so a larger passivant may have less room than one that was there as the insulator grew. In HSE06 the passivant isn't only a cap, as it also bonds to other atoms: in charge 0, Al127. Such a charge's energies aren't those of one bond. In HSE06's charge −2 the passivant has left the defect's own atoms, and bonds to Si104. With the passivant: In HSE06's charge −2 every held start rebonded, so that the defect left the site at which it was made, or spread into the glass. A level to a charge that stayed includes that rearrangement, which needn't be undone when the carrier returns.", "HSE06": 1.36, "HISS": 1.72, "TASK": 1.08, "r²SCAN": 1.02}, {"member": "N in place of the Si", "note": "With the passivant: In HSE06's charge −1 and −2 every held start rebonded, so that the defect left the site at which it was made, or spread into the glass. A level to a charge that stayed includes that rearrangement, which needn't be undone when the carrier returns.", "HSE06": 1.5, "HISS": 1.78, "TASK": 1.35, "r²SCAN": 1.17}], "agreement": {"margin": 0.05, "HISS against HSE06": {"on_each_member's_sign": {"agree": 2, "disagree": 0}, "on_each_pair's_order": {"agree": 1, "disagree": 0}, "mean_difference": 0.32, "mean_absolute_difference_as_percent_of_the_mean_size": 22.4, "mean_absolute_difference_in_changes_between_members_as_percent_of_their_mean_size": 57.1}, "TASK against HSE06": {"on_each_member's_sign": {"agree": 2, "disagree": 0}, "on_each_pair's_order": {"agree": 1, "disagree": 0}, "mean_difference": -0.215, "mean_absolute_difference_as_percent_of_the_mean_size": 15.0, "mean_absolute_difference_in_changes_between_members_as_percent_of_their_mean_size": 92.9}, "r²SCAN against HSE06": {"on_each_member's_sign": {"agree": 2, "disagree": 0}, "on_each_pair's_order": {"agree": 1, "disagree": 0}, "mean_difference": -0.335, "mean_absolute_difference_as_percent_of_the_mean_size": 23.4, "mean_absolute_difference_in_changes_between_members_as_percent_of_their_mean_size": 7.1}}}]}